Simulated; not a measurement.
{"step": "Rh(acac)(CO)* → Rh(CO)* + acac*", "abbreviations": {"acac": "acetylacetonate, C5H7O2"}, "face": "Rh(211)", "about": "Part of a network of reactions for the thermal atomic layer deposition of Rh on itself. The slab was cut from the crystal at rev-vdW-DF2's lattice (a = 3.811 Å), and is 8.4 Å thick, with its lowest 50% of atoms held. It has (111) terraces three atoms wide, between (100) steps. In rev-vdW-DF2's tests of this slab with Cl, CO and an adatom, a finer k-mesh than the energies' moved an energy of adsorption by up to 0.02 eV (1.3%), a wider cell (where the site was the same) by 0.006 eV (0.4%), and more held layers by 0.03 eV (1.7%), where the percentages are of those energies' mean size. The clean slab has no moment in rev-vdW-DF2, but r²SCAN+rVV10 has a magnetic state that is 2 meV an atom lower, which isn't used.", "method": "Plane-wave PAW DFT in our DFT code. rev-vdW-DF2 made the structures and vibrations, from starts that learned potentials proposed, and r²SCAN+rVV10, optB88-vdW and RPBE are single points on those structures. optB88-vdW is close kin to rev-vdW-DF2, so their agreement shows little, and RPBE has no dispersion, so it binds large fragments too weakly. A star marks what is adsorbed. Each fragment is alone in its cell on a clean face, where a film that grows is crowded and rough. Energies are electronic, with no zero-point energy unless they say so. The slab is Rh120, with its lowest 60 atoms held, in a cell of 1.78 nm² by 25 Å, with a dipole correction. Its k-mesh is 2×2 shifted for structures and 2×2 shifted for energies, which are extrapolated from a Gaussian smearing of 0.2 eV. Each energy had a search for lower electronic states. rev-vdW-DF2's also tested for a magnet, and the other methods have spin only where it found one. Wavenumbers are with the slab held still, so by the reduced mass the stretch of a bond to one of its atoms is too low, by up to about half where that atom is much the lighter. Reactants and products are each at their lowest found, and apart, from runs that aren't among those timed here. Atoms count as bonded within 1.22 times the sum of their covalent radii plus 0.1 Å, and hollows of different stacking aren't told apart.", "search": "The learned potential PET-MAD began 32 scans, and refined the lowest, which it also tried at 24 other places. Another learned potential climbed from 32 copies of the lowest tops. DFT tried 3 of the lowest paths, and a lower one may exist. Moves between sites and conformers are taken to be faster than the step. One calculator jumped between all these structures, which is the likely cause of any warning on its trajectory's energy.", "known_errors": ["Against 15 barriers of small molecules on Ru, Rh, Ir and NiAl, derived from measurements (three are those of functionals that match molecular beams, one of them RPBE), the mean absolute error was 0.41 eV (46% of the mean size) in rev-vdW-DF2, 0.50 (55%) in r²SCAN+rVV10, 0.35 (39%) in optB88-vdW and 0.16 (18%) in RPBE. On average rev-vdW-DF2 put the 7 from the gas 0.56 eV (77%) too low, the 5 splittings on the surface 0.29 eV (31%) too low and the 3 recombinations 0.28 eV (22%) too high. In rev-vdW-DF2, 29 differences between them of over 0.2 eV (0.87 on average) were 58% off, and 86% had the right sign. So rev-vdW-DF2 missed our pass mark (0.2 eV and 25%, with differences under 50% off and 85% right in sign). RPBE met it. Trends between faces are barely tested. No measured case had a halogen, a precursor or a large ligand, or was on Mo or a silicide.", "In all 26 whole reactions that were checked against tabulated enthalpies (of metal halides, carbonyls and RuO₄), all four methods put the way from the gaseous precursor to the film too far uphill, by a mean 1.6 to 1.9 eV a molecule (47% to 57% of the mean size). Their spread doesn't show this error, and how it's shared among the steps is unknown.", "A random 162 steps were searched again on PET-MAD alone, about three times as hard and from another seed. In rev-vdW-DF2 its top was over 0.1 eV lower (about 14% of a typical barrier) in 24, and that much higher in 11. Only 10 of the lower ones were converged saddles that lead to the products, and those were at most 0.5 eV lower.", "As a test of the program alone, VASP made r²SCAN+rVV10 single points on the same structures for 1099 steps of smaller fragments without spin. Its barriers differed from our DFT code's by a mean 0.004 eV (0.6% of their mean size), and by at most 0.03."], "outcome": "The top is a saddle that was converged on DFT's forces, with a negative curvature along its mode. DFT relaxations from its two sides gave the structures before and after it. Those could stop at 0.05 eV/Å, so either may be a shelf and no true minimum.", "top_above_the_reactants_eV": {"rev-vdW-DF2": 0.37, "r²SCAN+rVV10": 0.36, "optB88-vdW": 0.39, "RPBE": 0.47, "range": "0.11 eV, 28% of their mean size (0.03 eV without RPBE)"}, "reaction_energy_eV": {"rev-vdW-DF2": -0.15, "r²SCAN+rVV10": -0.19, "optB88-vdW": -0.09, "RPBE": -0.19, "range": "0.10 eV, 65% of their mean size (0.10 eV without RPBE)", "signs": "agree"}, "rates": {"about": "By transition-state theory, at kT/h over the highest in free energy of the top and the two sides, with no tunnelling, diffusion or count of equivalent paths. Where two fragments meet, a constant is per site, and is to be multiplied by both coverages. The adsorbate's atoms vibrate harmonically on a rigid slab, with imaginary modes and those under 50 cm⁻¹ raised to that, which understates the entropy of what is loosely bound.", "°C": [200, 300, 400], "forward": {"rev-vdW-DF2_zero_point_change_to_the_top_eV": -0.01, "rev-vdW-DF2_prefactor_over_the_top_at_300_°C_per_s": "9.1e+11", "log10_rate_constant_per_s": {"rev-vdW-DF2": [8.1, 8.8, 9.3], "r²SCAN+rVV10": [8.2, 8.9, 9.3], "optB88-vdW": [7.9, 8.6, 9.1], "RPBE": [7.1, 7.9, 8.5], "range": [1.1, 1.0, 0.8], "range_without_RPBE": [0.3, 0.3, 0.2]}}, "backward": {"rev-vdW-DF2_zero_point_change_to_the_top_eV": -0.01, "rev-vdW-DF2_prefactor_over_the_top_at_300_°C_per_s": "4.3e+12", "log10_rate_constant_per_s": {"rev-vdW-DF2": [7.1, 8.1, 8.8], "r²SCAN+rVV10": [6.8, 7.8, 8.5], "optB88-vdW": [7.5, 8.4, 9.0], "RPBE": [5.7, 6.9, 7.7], "range": [1.8, 1.5, 1.3], "range_without_RPBE": [0.7, 0.6, 0.5]}}}, "in_rev-vdW-DF2": {"apart": {"Rh(acac)(CO)*": "Rh to 5 Rh; C to 1 Rh (×3); O to 1 Rh", "Rh(CO)*": "Rh to 5 Rh; C to 2 Rh", "acac*": "O to 1 Rh (×2); C to 1 Rh (×2)"}, "along_the_path": {"before": {"eV_against_the_top_on_the_structures_mesh": -0.38, "parting_Rh1–O15_Å": 2.16, "bonded": "Rh to 5 Rh; C to 1 Rh (×3); O to 1 Rh"}, "top": {"eV_against_the_top_on_the_structures_mesh": 0.0, "parting_Rh1–O15_Å": 2.96, "bonded": "Rh to 5 Rh; O to 1 Rh (×2); C to 1 Rh (×3)"}, "after": {"eV_against_the_top_on_the_structures_mesh": -0.02, "parting_Rh1–O15_Å": 3.24, "bonded": "Rh to 5 Rh; O to 1 Rh; C to 1 Rh (×3); O to 2 Rh"}}, "at_the_top": {"bonds_to_the_slab_Å": {"Rh1–Rh(s)": [2.58, 2.63, 2.65, 2.65, 2.71], "O7–Rh(s)": [2.06], "C8–Rh(s)": [2.19], "C10–Rh(s)": [2.19], "O15–Rh(s)": [2.19], "C16–Rh(s)": [2.0]}, "own_bonds_Å": {"C2–C6": 1.5, "C6–O7": 1.28, "C6–C8": 1.43, "C8–C10": 1.45, "C10–C11": 1.51, "C10–O15": 1.35, "Rh1–C16": 1.98, "C16–O17": 1.18}, "bader_charge_e": -0.71, "bader_charges_e": {"Rh1": 0.16, "C2": 0.01, "C6": 0.78, "O7": -1.06, "C8": -0.11, "C10": 0.54, "C11": 0.02, "O15": -0.99, "C16": 0.79, "O17": -1.08}, "work_function_eV": {"clean": 5.14, "with_it": 4.93}, "d_band_centre_of_the_bonded_atoms_when_clean_eV": -1.72, "largest_move_of_a_slab_atom_Å": 0.12, "wavenumbers_cm-1": "60i 30 54 79 92 97 110 118 152 161 189 190 213 253 258 325 333 356 367 380 394 492 506 574 624 813 836 894 973 981 986 996 1128 1198 1241 1325 1341 1374 1399 1400 1409 1427 1438 1789 2854 2889 2952 2990 3021 3055 3075", "structure_Å": "Rh1 0.00 0.00 0.81; C2 7.03 1.64 2.70; H3 6.93 2.64 3.14; H4 7.46 0.94 3.44; H5 7.75 1.69 1.86; C6 5.74 1.09 2.19; O7 5.77 -0.12 1.78; C8 4.56 1.90 2.20; H9 4.65 2.85 2.73; C10 3.20 1.50 1.89; C11 2.07 2.27 2.52; H12 2.35 3.31 2.73; H13 1.78 1.78 3.47; H14 1.18 2.27 1.86; O15 2.87 0.25 1.49; C16 -1.47 0.77 1.88; O17 -1.67 1.06 3.01; Rh(s) -0.15 1.35 -1.39; Rh(s) 0.40 -1.35 -1.43; Rh(s) 2.26 0.44 -0.61; Rh(s) -2.40 0.90 0.12; Rh(s) -1.78 -1.77 0.02; Rh(s) 4.67 -0.46 0.07; Rh(s) 4.13 2.28 0.08"}}, "notes": ["Whatever has over nine atoms other than H is in a wider cell than the rest. Each energy is taken against its own cell's clean slab."], "run_times": ["a search for a fragment's poses with the learned potential PET-MAD (137 atoms): 1,156 s on 16 vCPUs (AMD EPYC).", "a search for a step's saddles with the learned potential PET-MAD (137 atoms): 3,184 s on 16 vCPUs (Intel Xeon).", "rev-vdW-DF2 search for a saddle and its ends in our DFT code, with the learned potential PET-MAD choosing the steps, 2 runs (137 atoms): 2,421 to 4,325 s each on 16 vCPUs (AMD EPYC, Intel Xeon).", "rev-vdW-DF2 relaxation of a slab in our DFT code (120 atoms): 124 s on 16 vCPUs (AMD EPYC).", "rev-vdW-DF2 single point on a slab in our DFT code, with a search for lower electronic states, 3 runs (120 to 137 atoms): 351 to 678 s each on 16 vCPUs (AMD EPYC, Intel Xeon).", "r²SCAN+rVV10 single point on a slab in our DFT code, with a search for lower electronic states, 2 runs (120 to 137 atoms): 295 to 988 s each on 16 vCPUs (AMD EPYC, Intel Xeon).", "optB88-vdW single point on a slab in our DFT code, with a search for lower electronic states, 2 runs (120 to 137 atoms): 85 to 143 s each on 16 vCPUs (AMD EPYC).", "RPBE single point on a slab in our DFT code, with a search for lower electronic states, 2 runs (120 to 137 atoms): 174 to 394 s each on 16 vCPUs (Intel Xeon).", "searches for saddles and their ends with a learned potential, and not DFT (137 atoms): 44 s on one shared H100.", "rev-vdW-DF2 force constants of an adsorbate by finite differences in our DFT code, 3 runs (137 atoms): 1,816 to 6,487 s each on 16 vCPUs (AMD EPYC, Intel Xeon)."]}